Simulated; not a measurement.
{"formula": "GdTiO3", "space_group": "Pnma", "property": "effective masses", "method": {"name": "r²SCAN+U without spin–orbit coupling or phonons, as the bare bands' conductivity masses, averaged over each edge's carriers at 300 K", "program": "The DFT code and BoltzTraP2 26.3.1"}, "notes": ["A carrier's mass is the harmonic mean over directions.", "The distance to the next band is the least at one k-point, among the states within 0.1 eV of the edge.", "A density-of-states mass is that of one band with both spins which would hold as many carriers.", "Spin–orbit coupling on its heavy atoms can change the masses markedly.", "The moments are held in their order, which a real crystal may have lost at 300 K. Another order, even of nearly the same energy, can halve or double a heavy mass.", "These masses can depend strongly on the U, and with the same U two codes differed by a quarter in one of our tests. Real carriers in such a crystal may hop as small polarons, which are left out.", "Coordinates of k are in the reciprocal axes of the conventional cell.", "The remaining notes are on the crystal's structure and ground state.", "In our tests on oxides, the gap in r²SCAN with a U missed measured ones by 0.5 eV on average, and was about as often too wide as too narrow.", "r²SCAN+U can choose the wrong magnetic order, or give one to a crystal that really has none."], "caution": "Some of these results are doubtful; see the notes after them.", "values": {"electron_mass_mₑ": 3.1, "electron_masses_by_direction_mₑ": {"along c": 2.8, "along a": 3.0, "along b": 3.7}, "electron_density_of_states_mass_mₑ": 1.9, "effective_density_of_conduction_states_at_300_K_per_cm3": 6.7e+19, "conduction_bottom_at": "Γ", "distance_to_the_next_conduction_band_of_its_spin_eV": 0.18, "distance_to_the_conduction_bottom_of_the_other_spin_eV": 0.56, "hole_mass_mₑ": 8.4, "hole_masses_by_direction_mₑ": {"along c": 7.9, "along b": 8.1, "along a": 9.2}, "hole_density_of_states_mass_mₑ": 9.6, "effective_density_of_valence_states_at_300_K_per_cm3": 7.4e+20, "valence_top_at": "near k = (0.33, 0.25, 0)", "distance_to_the_next_valence_band_of_its_spin_eV": 0.0, "distance_to_the_valence_top_of_the_other_spin_eV": "over 3"}, "structure": {"cell": {"a": 5.745, "b": 7.659, "c": 5.391}, "sites": [["Gd", "4c", 0.0733, 0.25, 0.478], ["Ti", "4a", 0, 0, 0], ["O", "4c", 0.4644, 0.25, 0.6156], ["O", "8d", 0.1921, 0.5551, 0.6934]], "relaxed_in": "r²SCAN+U (U = 1.4 eV on Ti)", "starting_structure": "a calculated one from the Materials Project"}, "ground_state": {"method": "r²SCAN+U", "program": "dft", "energy_above_hull_meV_per_atom": 0, "magnetic_order": "ferrimagnetic"}, "notes_on_the_results": {"notes": ["Holes, whose edge lies at a point near k = (0.33, 0.25, 0): 7.92 mₑ along c, 8.07 along b and 9.21 along a, with a harmonic mean of 8.37. Their density-of-states mass, that of one band with both spins which would hold as many carriers as all their valleys do, is 9.55 mₑ. At the edge's own wavevector, the next band of its spin lies 0.13 eV lower. Among the states within 0.1 eV of the edge, that vertical distance falls to zero. The other spin's edge lies about 3.08 eV lower.", "The gap of these bands, 1.10 eV, is well under HSE06's, 2.08, but HSE06 can overstate the gaps of such compounds, so either may be the nearer.", "The remaining notes are on the crystal's structure and ground state.", "The lowest calculated mixture of competing phases rests on the fitted energy of Ti, with which that metal's compounds are usually off by 0.1 eV for each of its atoms, and seldom by over 0.3. Alloys and other metal-rich compounds of Ti are left out in r²SCAN+U, and one of them might lower the mixture."], "on_the_method": {"known_error": "We have no test on magnets or on bands as narrow as its electrons' and holes', whose masses depend strongly on the functional and the U, and whose real carriers often hop as small polarons."}}, "run_times": {"this_property": ["r²SCAN+U single point with band energies, 7 runs (20 atoms, 180 k-points, spin-polarised): from 26 s (bands at 1 k-point) to 66 s (bands at 254 k-points) on 16 vCPUs (AMD EPYC), summing to 5.3 min.", "BoltzTraP2, band interpolation and Boltzmann transport (20 atoms, 8 bands, 568 irreducible k-points): 24 s on 4 vCPUs (AMD EPYC).", "Together these used 87 vCPU-minutes."]}}